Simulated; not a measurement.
{"what": "The passage of one F atom through monolayer h-BN with a Stone–Wales defect.", "series": ["Non-metal atoms through monolayer h-BN with a Stone–Wales defect (the atom changes)", "F atoms through openings in monolayer h-BN (the opening changes)", "F atoms through sheets with a Stone–Wales defect (the sheet changes)"], "method": "Plane-wave PAW DFT in VASP 6.6.1, with Gaussian smearing of 0.01 eV, and a correction of the energy for the cell's dipole. Structures, and every value that names no other method, are from r²SCAN+rVV10 on Γ alone, at its own lattice constant. Structures, paths and vibrations are on quicker settings (450 eV, coarser grids and softer datasets), and the values under energies are single points at 500 eV. At each minimum and top the next lower total moment was tried too. So was the next higher, if the free guest and the empty sheet have that much, if moments were opposed, or if the gap for turning a spin was under 1.2 eV. Where a low-lying state had two or more unpaired electrons on separate atoms, one start with those opposed was tried as well. The values of HSE06+D3(BJ), rev-vdW-DF2, RPBE+D3(0) are single points at those structures, from r²SCAN+rVV10's lowest spin state and any of another total within 0.4 eV, and not their own minima or saddles. D3 is added by the library dftd3, with no three-body term. The periodic cell is neutral, with one guest, and the sheet free-standing, with no substrate or field. Spin is collinear, with no spin–orbit coupling. Energies are static, with no zero-point or thermal terms, except where they say so.", "search": "The learned potential PET-MAD-S 1.6 proposed the structures: it dropped the atom on up to ten spots of each face (or of one, where they're alike) and put it at 16 random places in the sheet, all within 2.5 Å of the defect's middle, and relaxed 3 ways through, of which 1 had its minima relaxed in DFT. The minima and tops given here were then relaxed in r²SCAN+rVV10, with every atom free and the cell fixed, by our own optimiser. A hop's images were roughly relaxed across it, each with a spring to its proposed place, and its saddle was then converged with no spring. A saddle's order was tested only in the guest's own vibrations. The atom was also dropped into the widest channel in r²SCAN+rVV10 itself, and straight over the potential's best landing if that lay within the sheet and no other drop had reached it. The path is the lowest over all those hops, which may be joined through copies by symmetry. Hops that looked far lower than the highest weren't climbed. No path was tried on which the atom stays behind in place of one of the sheet's, or carries one away, so a lower route may exist.", "lab_check": "This kind missed its only measured barrier: r²SCAN+rVV10 gives 4.2 eV for H through flat graphene, four times the 1.0 eV that one lab infers for it (Sun et al., arXiv:1912.09220), perhaps of another process. H's binding to graphene is within 3% of a value inferred from its lifetime on graphite, and Si's bond in graphene's vacancy within 4% of its imaged length. Six of seven observed sites or moments are right. The exception is H on h-BN, which is seen on B in a thin film, and here rests unbonded. Nothing is checked for the chalcogenides, or for a barrier at a defect.", "known_errors": "The search can miss a lower path or minimum. Two random cases that were searched again, harder and from another seed, gave the same within 1 meV, which is too few to say how often. The cell's size is still untested for atoms. The other functionals are at the main one's lattice constant, so part of their spread is strain. In graphene and h-BN, RPBE gains about 0.8 eV for each Å by which the sheet's bonds lengthen in all, which can be most of a low barrier, and rev-vdW-DF2 a third of that. ", "definitions": "A minimum counts if the guest has pulled none of the sheet's atoms from its place and lies within 3.3 Å of the defect's axis, or else only where no other was found. A landing is the lowest such one that an atom dropped from that side relaxed into, which can lie within the sheet, or any lower one on the paths at over 0.5 Å from the middle on that side, if the way from there has the same top. A barrier is the path's top over that landing, so it leaves out the energy to get away again afterwards. The binding energy is the free atom's and the empty sheet's, less that of the deepest minimum that counts, which needn't lie on the path. A height is over the sheet's middle plane, as that lies about the atom. ", "empty_sheet": {"cell": "B36N36", "lattice_constant_A": 2.498, "faces_are_alike": false, "widest_straight_channel_radius_to_the_nuclei_A": 1.51, "buckling_A": 1.7, "cell_moment_muB": 0, "gap_between_the_cells_levels_at_Γ_eV": {"r²SCAN+rVV10": 3.95, "HSE06+D3(BJ)": 4.72}, "about": "It was relaxed from the lowest form that an earlier search, in our DFT code, had found from starts near the plain cut. One whose atoms have hopped to other sites could be lower.", "largest_move_as_the_opening_relaxed_A": 0.92}, "free_atom_moment_muB": {"r²SCAN+rVV10": 1.0, "HSE06+D3(BJ)": 1.0, "rev-vdW-DF2": 1.0, "RPBE+D3(0)": 1.0}, "outcome": "In the atom's deepest minimum the rotated bond has turned back, so the defect is gone, which gains the sheet alone 7.1 eV in r²SCAN+rVV10. So no binding energy is given.", "energies": {"barrier_from_above_eV": {"r²SCAN+rVV10": 3.49, "HSE06+D3(BJ)": 3.53, "rev-vdW-DF2": 3.45, "RPBE+D3(0)": 3.64}, "barrier_from_below_eV": {"r²SCAN+rVV10": 3.49, "HSE06+D3(BJ)": 3.53, "rev-vdW-DF2": 3.45, "RPBE+D3(0)": 3.64}, "top_over_the_free_atom_eV": {"r²SCAN+rVV10": 0.03, "HSE06+D3(BJ)": 0.32, "rev-vdW-DF2": -0.07, "RPBE+D3(0)": 0.46}, "top_over_half_a_molecule_of_F₂_eV": {"r²SCAN+rVV10": 0.87, "HSE06+D3(BJ)": 1.08, "rev-vdW-DF2": 1.11, "RPBE+D3(0)": 1.44}, "top_over_an_adatom_on_the_perfect_sheet_eV": {"r²SCAN+rVV10": 1.65, "HSE06+D3(BJ)": 1.41, "rev-vdW-DF2": 2.01, "RPBE+D3(0)": 2.25}}, "agreement": {"barrier_from_above": "The 4 functionals span 0.19 eV (5% of r²SCAN+rVV10's value), and agree on the sign.", "top_over_the_free_atom": "The 4 functionals span 0.53 eV (1767% of r²SCAN+rVV10's value), and differ in sign."}, "the_guest's_vibrations_per_cm": {"about": "Harmonic, and negative where imaginary. The sheet is held still, so the top's lowest, which is taken as the one along the path, can be real. Those under about 100, or 200 for H, are within the noise.", "at_the_landing_from_above": [175, 268, 687], "at_the_top": [-213, 460, 912]}, "what_zero_point_energy_would_add_to_the_barrier_eV": 0.01, "rates": {"about": "Passages a second of an atom at the upper landing, by harmonic transition-state theory with no tunnelling: the prefactor times exp(−barrier/kT). The prefactor has only the guest's own vibrations and zero-point energy, with the sheet held still and soft or imaginary modes taken as at least 50 cm⁻¹, so it's rough, by a factor of ten or more. It leaves out getting away on the far side, and the atom's leaving, pairing or etching the sheet by easier ways.", "at_25_C": {"log10_of_the_prefactor_per_s": 12.2, "log10_of_the_rate_per_s": {"r²SCAN+rVV10": -46.8, "HSE06+D3(BJ)": -47.5, "rev-vdW-DF2": -46.1, "RPBE+D3(0)": -49.3}, "spread_in_decades": 3.2}, "at_400_C": {"log10_of_the_prefactor_per_s": 12.3, "log10_of_the_rate_per_s": {"r²SCAN+rVV10": -13.8, "HSE06+D3(BJ)": -14.1, "rev-vdW-DF2": -13.5, "RPBE+D3(0)": -14.9}, "spread_in_decades": 1.4}}, "landing_from_above": {"height_A": 1.99, "nearest_neighbours_A": {"B": [1.37]}, "moment_in_the_guest's_paw_sphere_muB": 0.06, "guest_bader_charge_e": -0.85, "largest_move_of_a_sheet_atom_A": 1.63, "cell_moment_muB": {"r²SCAN+rVV10": 1.0, "HSE06+D3(BJ)": 1.0, "rev-vdW-DF2": 1.0, "RPBE+D3(0)": 1.0}, "gap_between_the_cells_levels_at_Γ_eV": {"r²SCAN+rVV10": 2.11, "HSE06+D3(BJ)": 2.75}}, "landing_from_below": {"height_A": -2.0, "nearest_neighbours_A": {"B": [1.37]}, "moment_in_the_guest's_paw_sphere_muB": 0.06, "guest_bader_charge_e": -0.85, "largest_move_of_a_sheet_atom_A": 0.8, "cell_moment_muB": {"r²SCAN+rVV10": 1.0, "HSE06+D3(BJ)": 1.0, "rev-vdW-DF2": 1.0, "RPBE+D3(0)": 1.0}, "gap_between_the_cells_levels_at_Γ_eV": {"r²SCAN+rVV10": 2.11, "HSE06+D3(BJ)": 2.75}}, "deepest_minimum": {"height_A": 1.79, "nearest_neighbours_A": {"B": [1.44]}, "moment_in_the_guest's_paw_sphere_muB": 0.03, "guest_bader_charge_e": -0.84, "largest_move_of_a_sheet_atom_A": 1.04, "sheet_bonds_opened": ["B–B from 1.69 to 2.51 Å", "N–N from 1.45 to 2.50 Å"], "sheet_bonds_made": ["B–N from 2.47 to 1.43 Å", "B–N from 2.65 to 1.43 Å"], "cell_moment_muB": {"r²SCAN+rVV10": 1.0, "HSE06+D3(BJ)": 1.0, "rev-vdW-DF2": 1.0, "RPBE+D3(0)": 1.0}, "gap_between_the_cells_levels_at_Γ_eV": {"r²SCAN+rVV10": 0.06, "HSE06+D3(BJ)": 0.4}}, "top_of_the_path": {"height_A": 0.03, "nearest_neighbours_A": {"B": [1.33]}, "moment_in_the_guest's_paw_sphere_muB": 0.02, "guest_bader_charge_e": -0.9, "largest_move_of_a_sheet_atom_A": 1.03, "sheet_bonds_opened": ["B–B from 1.69 to 2.61 Å"], "cell_moment_muB": {"r²SCAN+rVV10": 1.0, "HSE06+D3(BJ)": 1.0, "rev-vdW-DF2": 1.0, "RPBE+D3(0)": 1.0}, "gap_between_the_cells_levels_at_Γ_eV": {"r²SCAN+rVV10": 2.28, "HSE06+D3(BJ)": 2.72}, "energy_of_deforming_the_sheet_alone_eV": 4.45}, "path": {"about": "From above to below, in r²SCAN+rVV10 on the quicker settings. Energies count from the landing from above, and the images' include the smearing's entropy. Images are only roughly relaxed, on springs, and can lie a few per cent over a saddle. Of two humps in a hop that mirror each other only one was climbed.", "steps": [{"minimum_eV": 0.0, "height_A": 1.99, "nearest_neighbours_A": {"B": [1.37]}}, {"hop": "not climbed, as it looked far lower than the highest"}, {"minimum_eV": 0.86, "height_A": 1.44, "nearest_neighbours_A": {"B": [1.39]}}, {"hop": "climbed", "top_eV": 3.46, "images_height_A": [1.44, 1.36, 1.41, 1.33, 1.13, 0.83, 0.56, 0.03, -0.5, -0.73, -0.96, -1.2, -1.43], "images_eV": [0.86, 0.97, 1.36, 1.45, 1.69, 2.29, 2.94, 3.46, 2.84, 2.2, 1.57, 1.09, 0.86], "images_cell_moment_muB": [1.0, 1.0, 1.0, 1.0, 1.0, 1.0, 1.0, 1.0, 1.0, 1.0, 1.0, 1.0, 1.0]}, {"minimum_eV": 0.86, "height_A": -1.43, "nearest_neighbours_A": {"B": [1.39]}}, {"hop": "not climbed, as it looked far lower than the highest"}, {"minimum_eV": 0.0, "height_A": -2.0, "nearest_neighbours_A": {"B": [1.37]}}], "crosses_this_far_from_the_axis_A": 1.1}, "structures": {"about": "Cartesian positions in Å, from r²SCAN+rVV10, of the guest and then of 24 of the sheet's atoms about its way.", "cell": [[14.99, 0.0, 0.0], [-7.495, 12.982, 0.0], [0.0, 0.0, 14.0]], "empty": ["B -0.38 -0.44 -0.42", "N 0.29 0.62 0.12", "B -1.72 2.44 0.19", "N -0.36 1.89 0.39", "B 1.82 -3.98 -0.36", "B 0.43 -1.91 -0.62", "N 1.75 -2.51 -0.37", "B 1.76 0.65 0.35", "N 2.94 -0.26 0.14", "B 0.74 2.72 0.74", "N 1.97 1.98 0.81", "B 2.96 -1.72 -0.10", "N 4.25 -2.46 -0.06", "B 4.28 0.40 0.23", "B 3.22 2.63 0.69", "N -4.33 -0.40 -0.34", "N -3.21 -2.63 -0.65", "B -3.01 0.27 -0.34", "N -1.82 -0.55 -0.61", "N -2.97 1.72 -0.07", "B -0.67 -4.13 -0.66", "N 0.61 -4.77 -0.47", "B -1.95 -1.98 -0.77", "N -0.71 -2.73 -0.89"], "landing_from_above": ["F -0.21 -0.16 2.53", "B -0.49 -0.21 1.19", "N 0.30 0.54 0.24", "B -1.73 2.42 0.04", "N -0.38 1.83 -0.11", "B 1.85 -3.99 0.24", "B 0.51 -1.98 0.60", "N 1.80 -2.52 0.38", "B 1.75 0.61 -0.04", "N 2.96 -0.27 0.10", "B 0.72 2.65 -0.49", "N 1.95 1.93 -0.55", "B 3.03 -1.73 0.22", "N 4.29 -2.48 0.13", "B 4.29 0.40 -0.05", "B 3.19 2.59 -0.52", "N -4.36 -0.39 0.33", "N -3.18 -2.59 0.25", "B -3.06 0.28 0.49", "N -1.90 -0.52 0.81", "N -3.00 1.73 0.28", "B -0.66 -4.06 0.23", "N 0.62 -4.73 0.18", "B -1.96 -1.91 0.54", "N -0.70 -2.65 0.50"], "landing_from_below": ["F -0.20 -0.15 -2.52", "B -0.49 -0.21 -1.18", "N 0.30 0.53 -0.22", "B -1.73 2.42 -0.03", "N -0.38 1.83 0.12", "B 1.85 -3.99 -0.23", "B 0.51 -1.98 -0.60", "N 1.80 -2.52 -0.38", "B 1.75 0.61 0.05", "N 2.96 -0.27 -0.09", "B 0.72 2.65 0.50", "N 1.95 1.93 0.56", "B 3.02 -1.73 -0.22", "N 4.29 -2.48 -0.13", "B 4.29 0.40 0.05", "B 3.19 2.59 0.53", "N -4.36 -0.39 -0.34", "N -3.18 -2.59 -0.26", "B -3.06 0.29 -0.49", "N -1.90 -0.52 -0.81", "N -3.00 1.73 -0.27", "B -0.66 -4.06 -0.24", "N 0.62 -4.73 -0.18", "B -1.96 -1.91 -0.55", "N -0.70 -2.65 -0.51"], "deepest_minimum": ["F 0.70 2.43 2.11", "B -0.63 0.37 0.11", "N 0.62 -0.36 0.07", "B -1.86 2.51 0.11", "N -0.64 1.79 0.22", "B 1.87 -3.97 -0.04", "B 0.62 -1.80 0.01", "N 1.87 -2.52 -0.03", "B 1.87 0.36 0.06", "N 3.12 -0.36 -0.04", "B 0.63 2.52 0.67", "N 1.88 1.80 0.16", "B 3.12 -1.80 -0.05", "N 4.37 -2.52 -0.08", "B 4.37 0.36 -0.06", "B 3.12 2.53 0.07", "N -4.37 -0.36 -0.06", "N -3.12 -2.52 -0.05", "B -3.12 0.37 -0.02", "N -1.87 -0.36 0.01", "N -3.12 1.80 0.00", "B -0.62 -3.97 -0.03", "N 0.62 -4.69 -0.04", "B -1.87 -1.80 -0.02", "N -0.63 -2.53 -0.01"], "top_of_the_path": ["F 0.51 -0.99 -0.63", "B -0.58 -0.02 -1.34", "N 0.28 1.01 -0.82", "B -1.73 2.54 -0.10", "N -0.34 2.12 -0.21", "B 1.89 -4.13 -0.38", "B 0.56 -2.31 -0.83", "N 1.88 -2.72 -0.65", "B 1.69 0.79 -0.31", "N 2.91 -0.25 -0.36", "B 0.72 2.76 0.48", "N 1.91 1.97 0.47", "B 3.01 -1.76 -0.43", "N 4.28 -2.48 -0.22", "B 4.24 0.40 -0.08", "B 3.17 2.59 0.57", "N -4.34 -0.39 -0.35", "N -3.15 -2.61 -0.38", "B -3.04 0.30 -0.49", "N -1.87 -0.51 -0.83", "N -2.98 1.76 -0.29", "B -0.68 -4.19 -0.47", "N 0.62 -4.83 -0.33", "B -1.92 -1.96 -0.73", "N -0.73 -2.83 -0.91"]}, "run_times": ["r²SCAN+rVV10 relaxations of the perfect sheet's unit in VASP, at eight lattice constants (2 atoms): 412 s on 8 vCPUs (AMD EPYC).", "r²SCAN+rVV10 relaxation in VASP, with any trials of other spin states, 14 runs (72 to 73 atoms): 257 to 5,645 s each on 16 vCPUs (AMD EPYC, Intel Xeon).", "a search for resting places and paths, by the learned potential PET-MAD-S 1.6 (73 atoms): 1,483 s on 8 vCPUs (AMD EPYC).", "r²SCAN+rVV10 relaxation of one image across its path, in VASP, 23 runs (73 atoms): 481 to 3,861 s each on 16 vCPUs (AMD EPYC, Intel Xeon).", "r²SCAN+rVV10 search for a saddle in VASP, with the guest's vibrations and any trials of other spin states there, 2 runs (73 atoms): 6,183 to 7,693 s each on 16 vCPUs (Intel Xeon).", "single points in VASP, with any trials of other spin states, by r²SCAN+rVV10, rev-vdW-DF2, RPBE+D3(0), 5 runs (72 to 73 atoms): 386 to 1,338 s each on 16 vCPUs (AMD EPYC, Intel Xeon).", "single points in VASP, with any trials of other spin states, by r²SCAN+rVV10, HSE06+D3(BJ), 5 runs (72 to 73 atoms): 375 to 825 s each on 32 vCPUs (AMD EPYC, Intel Xeon).", "single points in VASP, with any trials of other spin states, by r²SCAN+rVV10 (72 atoms): 226 s on 16 vCPUs (AMD EPYC).", "the guest's vibrations by finite differences, in r²SCAN+rVV10, in VASP (73 atoms): 2,515 s on 16 vCPUs (Intel Xeon).", "single points in VASP, with any trials of other spin states, by r²SCAN+rVV10, rev-vdW-DF2, RPBE+D3(0), 2 runs (1 to 2 atoms): 164 to 590 s each on 8 vCPUs (AMD EPYC).", "single points in VASP, with any trials of other spin states, by r²SCAN+rVV10, HSE06+D3(BJ), 2 runs (1 to 2 atoms): 159 to 284 s each on 8 vCPUs (AMD EPYC).", "single points in VASP, with any trials of other spin states, by r²SCAN+rVV10 (1 atoms): 207 s on 8 vCPUs (AMD EPYC).", "r²SCAN+rVV10 relaxation in VASP, with any trials of other spin states (2 atoms): 161 s on 8 vCPUs (Intel Xeon)."]}